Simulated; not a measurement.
{"formula": "DyIr2Si2", "space_group": "I4/mmm", "property": "Mössbauer parameters", "of": {"nucleus": "193Ir"}, "method": {"name": "r²SCAN", "program": "our DFT code", "known_error": "These runs use's own PAW data, which differ from the ground state's."}, "notes": ["Spin–orbit coupling is left out, which can move the gradients at and beside Ir. In our tests it moved some heavy elements' by next to nothing, and Bi's in Bi₂Se₃ by over half.", "The remaining notes are on the crystal's structure and ground state.", "Dy is calculated as trivalent, with its 4f electrons held in the core, so their moment and levels are left out. Its PAW file is pslibrary's, regenerated with an added f projector that was set by agreement with VASP.", "The ground state's values with spin–orbit coupling are our DFT code's without it, plus the changes that VASP finds in r²SCAN, since our DFT code can't add it with our PAW files that hold 4f electrons in the core."], "caution": "The crystal's structure or ground state is in some doubt; see the notes after the results.", "values": {"sites": {"Ir": {"isomer_shift_mm_per_s": -0.08, "quadrupole_splitting_mm_per_s": -0.4, "Vzz_1e21_V_per_m2": -2.62, "asymmetry": 0, "Vzz_axis": "along c"}}}, "structure": {"cell": {"a": 4.058, "c": 9.911}, "sites": [["Dy", "2a", 0, 0, 0], ["Ir", "4d", 0, 0.5, 0.25], ["Si", "4e", 0, 0, 0.3781]], "relaxed_in": "r²SCAN", "starting_structure": "a calculated one from the Materials Project"}, "ground_state": {"method": "r²SCAN", "program": "our DFT code", "energy_above_hull_meV_per_atom": 0, "magnetic_order_without_4f_moments": "none"}, "notes_on_the_results": {"notes": ["The parameters are for atoms at rest. Velocities are for the γ ray of 73 keV. The splitting has the sign of eQVzz, for the ground level's tabulated quadrupole moment Q of +751 mb (Stone, IAEA, INDC(NDS)-0833, 2021).", "At Ir, a coarser mesh of k-points changes the quadrupole splitting by 0.02 mm/s.", "By Löwdin's projections in our DFT code, Ir's d orbitals hold 8.09 electrons, and dxy + dx²−y² − (dxz + dyz)/2 − dz² is −0.14, with z along the axis of Vzz. These counts move charge from anions to cations, so they compare only between sites with like neighbours, and to about 0.03 electron. A positive imbalance makes Vzz more positive, but uneven p orbitals, which aren't counted, often outweigh it.", "The isomer shift is against Ir metal, from the density at the nucleus by a straight line that is fitted to the measured shifts of 7 sites. So few sites make the known error itself unsure, and five of them are complex ions, which we calculated in salts of our own choice. Any hyperfine field from the 4f moments of Dy is left out.", "The remaining notes are on the crystal's structure and ground state.", "Learned potentials relaxed some other structures of this formula and put them higher, and DFT didn't calculate them, so one may still be lower."]}, "run_times": {"this_property": ["Our DFT code, r²SCAN single point with electric field gradients (5 atoms, 4,800 k-points): 66 s on 4 vCPUs (Intel Xeon).", "Our DFT code, r²SCAN single point with electric field gradients on a coarser k-mesh as a check (5 atoms, 2,304 k-points): 10 s on 4 vCPUs (Intel Xeon).", "Our DFT code, r²SCAN single point (5 atoms, 1,125 k-points): 8 s on 4 vCPUs (AMD EPYC).", "Together these used 5.6 vCPU-minutes."]}}